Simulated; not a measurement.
{"material": "P6₃/mmc Zr(0001) on Pm-3m FeCo(110)", "family": "joints between two conductors", "design": {"substrate": "FeCo", "film": "Zr", "fit": 1}, "method": "One abrupt interface between two stoichiometric slabs in vacuum, at 0 K, with the film strained to the substrate. Indices are on the axes of each space group's standard setting. Each crystal was relaxed beforehand in r²SCAN+rVV10 in VASP. The learned potential PET-MAD ranked its faces and endings, and with D3 chose the arrangement, and but for magnetic metals and some other magnets set the film's thinning and inner displacements and each slab's far face, which DFT holds as they are. r²SCAN+rVV10 in our DFT code (PAW, 480 eV, dipole correction) relaxed up to 6 Å on each side of the interface, and the same atoms of each slab alone, for up to three pairs of endings. The values are those of the pair with the highest work of separation less the cost of its two cuts, which is the potential's less what the bare slabs gain in DFT.", "check_against_measurements": {"summary": "The works were compared with published values for 30 pairs. The 6 pairs of solid elements, whose values rest on estimated surface energies, were 0.27 J/m² off (root mean square), but the 24 of a metal on a carbide, nitride or boride, mostly measured as liquid drops and then raised by 28% (the median by which the solid metals' calculated surface energies exceed their liquids' measured surface tensions), were 1.3 J/m² too high on average, and their differences hardly beat predicting none (1.15 against 1.26 J/m²). The work functions of 41 faces, nearly all of elements, were 0.31 eV off, and 0.11 eV too low on average. Works between other compounds, and the distance, are unchecked. About a fifth of the library was added after this comparison: most of its magnets, ordered alloys and semimetals, every crystal of over 24 atoms, and those with Pr, Nd or a noble gas.", "properties": {"work of separation": {"bar": "missed, with an error in a change of 1.18 J/m², against a bar of 0.45 and 1.44 for predicting no change", "least_change_taken_as_resolved": "1.45 J/m²"}, "contact potential": {"bar": "missed, with an error in a change of 0.41 eV, against a bar of 0.30 and 0.82 for predicting no change", "least_change_taken_as_resolved": "0.45 eV"}}}, "warnings": ["Nothing tests how far the two crystals would react in time, or whether this interface could be grown. Other faces, endings or oxygen contents can give very different values."], "substrate": {"formula": "FeCo", "space_group": "Pm-3m", "lattice_lengths_A": [2.828, 2.828, 2.828], "face": "(110)", "cells_in_the_ending": 1, "outer_planes_before_relaxing": "FeCo, FeCo at 2.0 Å", "on_the_relaxed_bare_face": "each element's outermost atom lies at a depth of 0.0 Å for Fe and 0.1 Å for Co", "bare_work_function_eV": 5.03}, "film": {"formula": "Zr", "space_group": "P6_3/mmc", "lattice_lengths_A": [3.236, 3.236, 5.14], "face": "(0001)", "cells_in_the_ending": 1, "outer_planes_before_relaxing": "Zr, Zr at 2.6 Å", "note": "The lattice lengths are the unstrained crystal's, and the bare levels the strained film's.", "bare_work_function_eV": 4.4}, "fit": "5 cells of Zr(0001) on 4 of FeCo(110), with [1-100] along [001], in 45.2 Å² and 73 atoms; the film is strained by +0.9% and −1.1% in the plane and +0.1% along its normal", "values": {"work_of_separation_J_per_m2": 4.34, "shortest_distance_across_A": 2.49, "contact_potential_eV": -0.63}, "standard_errors": {}, "definitions": {"work_of_separation_J_per_m2": "The energy to part the interface into two relaxed slabs, with the film still strained.", "shortest_distance_across_A": "The shortest distance between an atom of the substrate and one of the film.", "contact_potential_eV": "The film's work function less the substrate's, on the bare faces that join."}, "search": ["the learned potential PET-MAD, with D3's dispersion, relaxed 32 placings, and has a work of separation of 4.72 J/m² for this one", "FeCo ends, before relaxing and in one cell of its face, in FeCo, FeCo at 2.0 Å", "Zr ends, before relaxing and in one cell of its face, in Zr, Zr at 2.6 Å", "the potential has no spin, and was given Cr in place of Fe and Ni in place of Co", "in the search, ferromagnetic FeCo kept its bulk's structure throughout"], "other_endings": [], "bonding": "shortest distance across 2.49 Å (Zr–Co, the film's atom first); contacts within 1.17 times their covalent radii and 0.7 Å of both atoms' shortest: Zr–Co 13.3 per nm² at 2.49–3.23 Å, Zr–Fe 19.9 per nm² at 2.64–3.21 Å", "structure": {"cell_A": [[-5.656, 0.0, 0.0], [-2.828, -7.999, 0.0], [0.0, 0.0, 35.84]], "symbols": "Fe Co Fe Co Fe Co Fe Co Fe Co Fe Co Fe Co Fe Co Fe Co Fe Co Fe Co Fe Co Fe Co Fe Co Fe Co Fe Co Fe Co Fe Co Fe Co Fe Co Fe Co Fe Co Fe Co Fe Co Zr Zr Zr Zr Zr Zr Zr Zr Zr Zr Zr Zr Zr Zr Zr Zr Zr Zr Zr Zr Zr Zr Zr Zr Zr", "substrate_atoms": 48, "positions_from_the_learned_potential_A": [[-5.66, -2.0, 6.68], [-4.24, -4.0, 6.68], [-5.66, -4.0, 8.68], [-4.24, -2.0, 8.68], [-5.66, -2.0, 10.68], [-4.24, -4.0, 10.68], [-5.66, -4.0, 12.68], [-4.24, -2.0, 12.68], [-5.66, -2.0, 14.68], [-4.24, -4.0, 14.68], [-5.66, -4.0, 16.68], [-4.24, -2.0, 16.68], [-2.83, -2.0, 6.68], [-1.41, -4.0, 6.68], [-2.83, -4.0, 8.68], [-1.41, -2.0, 8.68], [-2.83, -2.0, 10.68], [-1.41, -4.0, 10.68], [-2.83, -4.0, 12.68], [-1.41, -2.0, 12.68], [-2.83, -2.0, 14.68], [-1.41, -4.0, 14.68], [-2.83, -4.0, 16.68], [-1.41, -2.0, 16.68], [-5.66, -6.0, 6.68], [-1.41, 0.0, 6.68], [-2.83, 0.0, 8.68], [-4.24, -6.0, 8.68], [-5.66, -6.0, 10.68], [-1.41, 0.0, 10.68], [-2.83, 0.0, 12.68], [-4.24, -6.0, 12.68], [-5.66, -6.0, 14.68], [-1.41, 0.0, 14.68], [-2.83, 0.0, 16.68], [-4.24, -6.0, 16.68], [-2.83, -6.0, 6.68], [-4.24, 0.0, 6.68], [0.0, 0.0, 8.68], [-7.07, -6.0, 8.68], [-2.83, -6.0, 10.68], [-4.24, 0.0, 10.68], [0.0, 0.0, 12.68], [-7.07, -6.0, 12.68], [-2.83, -6.0, 14.68], [-4.24, 0.0, 14.68], [0.0, 0.0, 16.68], [-7.07, -6.0, 16.68], [-1.02, -1.76, 29.16], [-1.98, -0.15, 26.74], [-1.0, -1.74, 24.13], [-2.0, -0.15, 21.58], [-0.96, -1.75, 18.98], [-3.85, -3.36, 29.16], [-4.81, -1.75, 26.74], [-3.82, -3.34, 24.13], [-4.83, -1.75, 21.57], [-3.89, -3.37, 18.93], [-3.85, -6.56, 29.16], [-4.81, -4.95, 26.74], [-3.82, -6.54, 24.13], [-4.84, -4.95, 21.57], [-3.81, -6.56, 18.96], [-6.67, -4.96, 29.16], [-1.98, -3.35, 26.74], [-6.65, -4.94, 24.13], [-2.01, -3.35, 21.57], [-6.7, -4.93, 18.94], [-3.85, -0.16, 29.16], [-7.64, -6.55, 26.74], [-3.82, -0.14, 24.13], [-7.67, -6.55, 21.57], [-3.88, -0.14, 18.95]], "relaxed_positions_A": [[-5.66, -2.0, 6.68], [-4.24, -4.0, 6.68], [-5.66, -4.0, 8.68], [-4.24, -2.0, 8.68], [-5.66, -2.0, 10.68], [-4.24, -4.0, 10.68], [-5.65, -4.0, 12.67], [-4.24, -2.0, 12.66], [-5.64, -2.0, 14.66], [-4.24, -3.99, 14.66], [-5.63, -3.96, 16.7], [-4.24, -1.99, 16.66], [-2.83, -2.0, 6.68], [-1.41, -4.0, 6.68], [-2.83, -4.0, 8.68], [-1.41, -2.0, 8.68], [-2.83, -2.0, 10.68], [-1.41, -4.0, 10.68], [-2.83, -4.0, 12.67], [-1.41, -2.0, 12.67], [-2.85, -2.0, 14.66], [-1.41, -4.01, 14.65], [-2.77, -4.03, 16.7], [-1.42, -2.03, 16.51], [-5.66, -6.0, 6.68], [-1.41, 0.0, 6.68], [-2.83, 0.0, 8.68], [-4.24, -6.0, 8.68], [-5.66, -6.0, 10.68], [-1.41, 0.0, 10.68], [-2.83, 0.0, 12.68], [-4.24, -6.0, 12.67], [-5.66, -6.0, 14.67], [-1.4, 0.0, 14.65], [-2.74, 0.01, 16.71], [-4.25, -5.96, 16.57], [-2.83, -6.0, 6.68], [-4.24, 0.0, 6.68], [0.0, 0.0, 8.68], [-7.07, -6.0, 8.68], [-2.83, -6.0, 10.68], [-4.24, 0.0, 10.68], [0.0, 0.0, 12.68], [-7.07, -6.0, 12.67], [-2.82, -6.0, 14.67], [-4.24, 0.0, 14.68], [-0.01, -0.02, 16.71], [-7.08, -6.03, 16.65], [-1.07, -1.77, 29.15], [-2.03, -0.17, 26.72], [-1.05, -1.76, 24.12], [-2.03, -0.16, 21.53], [-1.02, -1.76, 18.96], [-3.9, -3.37, 29.15], [-4.86, -1.77, 26.72], [-3.87, -3.36, 24.12], [-4.89, -1.75, 21.55], [-3.9, -3.34, 19.03], [-3.9, -6.57, 29.15], [-4.86, -4.97, 26.72], [-3.87, -6.56, 24.12], [-4.87, -4.96, 21.56], [-3.85, -6.52, 18.99], [-6.72, -4.97, 29.15], [-2.03, -3.37, 26.72], [-6.7, -4.96, 24.12], [-2.04, -3.34, 21.54], [-6.69, -4.98, 19.03], [-3.9, -0.17, 29.15], [-7.69, -6.57, 26.72], [-3.87, -0.16, 24.12], [-7.71, -6.56, 21.56], [-3.92, -0.15, 19.07]], "largest_force_eV_per_A": 0.077}, "run_times": ["structure search with the learned potential PET-MAD and D3 (73 atoms): 67 s on 16 vCPUs (AMD EPYC).", "r²SCAN+rVV10 relaxation of a slab in our DFT code, 4 runs (25 to 73 atoms): 36 to 3,735 s each on 16 vCPUs (AMD EPYC, Intel Xeon).", "r²SCAN+rVV10 single point of a slab in our DFT code, 3 runs (25 to 73 atoms): 23 to 676 s each on 16 vCPUs (Intel Xeon)."]}